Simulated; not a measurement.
{"series": "HF splitting across B–O in amorphous films", "what_changes": "the film", "about": "These values are gathered from the members' own records, and the series may have further members that aren't given here. A pair of members is compared in the methods that have both. The methods disagree on it if two put it in opposite orders, each by more than any stated margin, and it's otherwise too close to tell if one is within that margin. Signs are counted likewise. A percentage is null where the mean size is within the margin. Agreement between methods doesn't show that they're right.", "quantities": [{"quantity": "the lowest top over the free gas, in eV", "methods_and_checks": ["Plane-wave PAW DFT in VASP 6.6.1, at Γ, in periodic amorphous cells with no surface, which a learned potential quenched or annealed and DFT relaxed. The learned potential PET-MAD searched the bonds, and r²SCAN+rVV10 repeated a few. The other methods are single points at its structures. A molecule H–Y splits across a bond M–X, to give M–Y and X–H. It reacts, with no second one to help it, and energies have no zero-point term. A top is a path's highest saddle, and its barrier counts from the lowest minimum found before it, inside the film. A lowest value is among the few bonds that DFT repeated, and a typical one is a mean over about three near the potential's median. Energies over the free gas include the strain of making room in a cell of fixed volume, which a surface would spare, and which can outweigh the bonds' own energies in a dense film or for a large molecule. At a metal, Y usually ends among several cations, of which M is only one and needn't be the nearest, so a film's different bonds can give much the same products. In a silicate X may have no second Si, so that the reaction there cuts no bridge between two Si. These reactions missed our thin check against measurements: the lowest energies of reaction were about 1.1 eV (530%) too low, the measured ones lay between our lowest and typical ones, and one of three orders was wrong. In small molecules all four functionals put such tops about 0.2 eV (15%) under CCSD(T)'s, so their agreement doesn't bound the error. A typical value is also unsure by about 0.2 eV (11 to 27%), from the choice of bonds. In films with a metal, a harder search moved values by up to 0.4 eV (about half their size), and a large molecule's typical ones by far more."], "members": [{"member": "borophosphosilicate glass with three B and two P to 14 Si", "note": "Of the 7 bonds studied, the molecule splits at another bond first at 1. M and X stay bonded.", "r²SCAN+rVV10": 0.51, "r²SCAN": 0.66, "rev-vdW-DF2": 0.6, "PBE0-D3(BJ)": 0.67}, {"member": "borosilicate glass with four B to 15 Si", "r²SCAN+rVV10": 0.29, "r²SCAN": 0.43, "rev-vdW-DF2": 0.34, "PBE0-D3(BJ)": 0.44}], "agreement": {"margin": 0.1, "all methods": {"on_each_member's_sign": {"agree": 2, "disagree": 0}, "on_each_pair's_order": {"agree": 1, "disagree": 0}}, "r²SCAN against r²SCAN+rVV10": {"on_each_member's_sign": {"agree": 2, "disagree": 0}, "on_each_pair's_order": {"agree": 1, "disagree": 0}, "mean_difference": 0.145, "mean_absolute_difference_as_percent_of_the_mean_size": 36.2, "mean_absolute_difference_in_changes_between_members_as_percent_of_their_mean_size": 4.5}, "rev-vdW-DF2 against r²SCAN+rVV10": {"on_each_member's_sign": {"agree": 2, "disagree": 0}, "on_each_pair's_order": {"agree": 1, "disagree": 0}, "mean_difference": 0.07, "mean_absolute_difference_as_percent_of_the_mean_size": 17.5, "mean_absolute_difference_in_changes_between_members_as_percent_of_their_mean_size": 18.2}, "PBE0-D3(BJ) against r²SCAN+rVV10": {"on_each_member's_sign": {"agree": 2, "disagree": 0}, "on_each_pair's_order": {"agree": 1, "disagree": 0}, "mean_difference": 0.155, "mean_absolute_difference_as_percent_of_the_mean_size": 38.8, "mean_absolute_difference_in_changes_between_members_as_percent_of_their_mean_size": 4.5}}}, {"quantity": "the barrier at the bond with the lowest top, in eV", "methods_and_checks": ["Plane-wave PAW DFT in VASP 6.6.1, at Γ, in periodic amorphous cells with no surface, which a learned potential quenched or annealed and DFT relaxed. The learned potential PET-MAD searched the bonds, and r²SCAN+rVV10 repeated a few. The other methods are single points at its structures. A molecule H–Y splits across a bond M–X, to give M–Y and X–H. It reacts, with no second one to help it, and energies have no zero-point term. A top is a path's highest saddle, and its barrier counts from the lowest minimum found before it, inside the film. A lowest value is among the few bonds that DFT repeated, and a typical one is a mean over about three near the potential's median. Energies over the free gas include the strain of making room in a cell of fixed volume, which a surface would spare, and which can outweigh the bonds' own energies in a dense film or for a large molecule. At a metal, Y usually ends among several cations, of which M is only one and needn't be the nearest, so a film's different bonds can give much the same products. In a silicate X may have no second Si, so that the reaction there cuts no bridge between two Si. These reactions missed our thin check against measurements: the lowest energies of reaction were about 1.1 eV (530%) too low, the measured ones lay between our lowest and typical ones, and one of three orders was wrong. In small molecules all four functionals put such tops about 0.2 eV (15%) under CCSD(T)'s, so their agreement doesn't bound the error. A typical value is also unsure by about 0.2 eV (11 to 27%), from the choice of bonds. In films with a metal, a harder search moved values by up to 0.4 eV (about half their size), and a large molecule's typical ones by far more."], "members": [{"member": "borophosphosilicate glass with three B and two P to 14 Si", "note": "Of the 7 bonds studied, the molecule splits at another bond first at 1. M and X stay bonded.", "r²SCAN+rVV10": 1.01, "r²SCAN": 1.0, "rev-vdW-DF2": 0.95, "PBE0-D3(BJ)": 1.0}, {"member": "borosilicate glass with four B to 15 Si", "r²SCAN+rVV10": 0.88, "r²SCAN": 0.88, "rev-vdW-DF2": 0.82, "PBE0-D3(BJ)": 0.89}], "agreement": {"margin": 0.1, "all methods": {"on_each_member's_sign": {"agree": 2, "disagree": 0}, "on_each_pair's_order": {"agree": 1, "disagree": 0}}, "r²SCAN against r²SCAN+rVV10": {"on_each_member's_sign": {"agree": 2, "disagree": 0}, "on_each_pair's_order": {"agree": 1, "disagree": 0}, "mean_difference": -0.005, "mean_absolute_difference_as_percent_of_the_mean_size": 0.5, "mean_absolute_difference_in_changes_between_members_as_percent_of_their_mean_size": 7.7}, "rev-vdW-DF2 against r²SCAN+rVV10": {"on_each_member's_sign": {"agree": 2, "disagree": 0}, "on_each_pair's_order": {"agree": 1, "disagree": 0}, "mean_difference": -0.06, "mean_absolute_difference_as_percent_of_the_mean_size": 6.3, "mean_absolute_difference_in_changes_between_members_as_percent_of_their_mean_size": 0.0}, "PBE0-D3(BJ) against r²SCAN+rVV10": {"on_each_member's_sign": {"agree": 2, "disagree": 0}, "on_each_pair's_order": {"agree": 1, "disagree": 0}, "mean_difference": 0.0, "mean_absolute_difference_as_percent_of_the_mean_size": 1.1, "mean_absolute_difference_in_changes_between_members_as_percent_of_their_mean_size": 15.4}}}, {"quantity": "the lowest energy of reaction, in eV", "methods_and_checks": ["Plane-wave PAW DFT in VASP 6.6.1, at Γ, in periodic amorphous cells with no surface, which a learned potential quenched or annealed and DFT relaxed. The learned potential PET-MAD searched the bonds, and r²SCAN+rVV10 repeated a few. The other methods are single points at its structures. A molecule H–Y splits across a bond M–X, to give M–Y and X–H. It reacts, with no second one to help it, and energies have no zero-point term. A top is a path's highest saddle, and its barrier counts from the lowest minimum found before it, inside the film. A lowest value is among the few bonds that DFT repeated, and a typical one is a mean over about three near the potential's median. Energies over the free gas include the strain of making room in a cell of fixed volume, which a surface would spare, and which can outweigh the bonds' own energies in a dense film or for a large molecule. At a metal, Y usually ends among several cations, of which M is only one and needn't be the nearest, so a film's different bonds can give much the same products. In a silicate X may have no second Si, so that the reaction there cuts no bridge between two Si. These reactions missed our thin check against measurements: the lowest energies of reaction were about 1.1 eV (530%) too low, the measured ones lay between our lowest and typical ones, and one of three orders was wrong. In small molecules all four functionals put such tops about 0.2 eV (15%) under CCSD(T)'s, so their agreement doesn't bound the error. A typical value is also unsure by about 0.2 eV (11 to 27%), from the choice of bonds. In films with a metal, a harder search moved values by up to 0.4 eV (about half their size), and a large molecule's typical ones by far more."], "members": [{"member": "borophosphosilicate glass with three B and two P to 14 Si", "note": "M and X stay bonded.", "r²SCAN+rVV10": -1.16, "r²SCAN": -1.0, "rev-vdW-DF2": -1.05, "PBE0-D3(BJ)": -1.04}, {"member": "borosilicate glass with four B to 15 Si", "r²SCAN+rVV10": -1.04, "r²SCAN": -0.91, "rev-vdW-DF2": -0.93, "PBE0-D3(BJ)": -0.92}], "agreement": {"margin": 0.1, "all methods": {"on_each_member's_sign": {"agree": 2, "disagree": 0}, "on_each_pair's_order": {"agree": 0, "disagree": 0, "too_close_to_tell": 1}}, "r²SCAN against r²SCAN+rVV10": {"on_each_member's_sign": {"agree": 2, "disagree": 0}, "on_each_pair's_order": {"agree": 0, "disagree": 0, "too_close_to_tell": 1}, "mean_difference": 0.145, "mean_absolute_difference_as_percent_of_the_mean_size": 13.2, "mean_absolute_difference_in_changes_between_members_as_percent_of_their_mean_size": 25.0}, "rev-vdW-DF2 against r²SCAN+rVV10": {"on_each_member's_sign": {"agree": 2, "disagree": 0}, "on_each_pair's_order": {"agree": 1, "disagree": 0}, "mean_difference": 0.11, "mean_absolute_difference_as_percent_of_the_mean_size": 10.0, "mean_absolute_difference_in_changes_between_members_as_percent_of_their_mean_size": 0.0}, "PBE0-D3(BJ) against r²SCAN+rVV10": {"on_each_member's_sign": {"agree": 2, "disagree": 0}, "on_each_pair's_order": {"agree": 1, "disagree": 0}, "mean_difference": 0.12, "mean_absolute_difference_as_percent_of_the_mean_size": 10.9, "mean_absolute_difference_in_changes_between_members_as_percent_of_their_mean_size": 0.0}}}, {"quantity": "a typical top over the free gas, in eV", "methods_and_checks": ["Plane-wave PAW DFT in VASP 6.6.1, at Γ, in periodic amorphous cells with no surface, which a learned potential quenched or annealed and DFT relaxed. The learned potential PET-MAD searched the bonds, and r²SCAN+rVV10 repeated a few. The other methods are single points at its structures. A molecule H–Y splits across a bond M–X, to give M–Y and X–H. It reacts, with no second one to help it, and energies have no zero-point term. A top is a path's highest saddle, and its barrier counts from the lowest minimum found before it, inside the film. A lowest value is among the few bonds that DFT repeated, and a typical one is a mean over about three near the potential's median. Energies over the free gas include the strain of making room in a cell of fixed volume, which a surface would spare, and which can outweigh the bonds' own energies in a dense film or for a large molecule. At a metal, Y usually ends among several cations, of which M is only one and needn't be the nearest, so a film's different bonds can give much the same products. In a silicate X may have no second Si, so that the reaction there cuts no bridge between two Si. These reactions missed our thin check against measurements: the lowest energies of reaction were about 1.1 eV (530%) too low, the measured ones lay between our lowest and typical ones, and one of three orders was wrong. In small molecules all four functionals put such tops about 0.2 eV (15%) under CCSD(T)'s, so their agreement doesn't bound the error. A typical value is also unsure by about 0.2 eV (11 to 27%), from the choice of bonds. In films with a metal, a harder search moved values by up to 0.4 eV (about half their size), and a large molecule's typical ones by far more."], "members": [{"member": "borophosphosilicate glass with three B and two P to 14 Si", "note": "It's over 3 bonds. M and X stay bonded at 2 of them.", "r²SCAN+rVV10": 0.8, "r²SCAN": 0.95, "rev-vdW-DF2": 0.84, "PBE0-D3(BJ)": 0.96}, {"member": "borosilicate glass with four B to 15 Si", "note": "It's over 3 bonds. M and X stay bonded at 2 of them.", "r²SCAN+rVV10": 0.63, "r²SCAN": 0.77, "rev-vdW-DF2": 0.67, "PBE0-D3(BJ)": 0.79}], "agreement": {"margin": 0.1, "all methods": {"on_each_member's_sign": {"agree": 2, "disagree": 0}, "on_each_pair's_order": {"agree": 1, "disagree": 0}}, "r²SCAN against r²SCAN+rVV10": {"on_each_member's_sign": {"agree": 2, "disagree": 0}, "on_each_pair's_order": {"agree": 1, "disagree": 0}, "mean_difference": 0.145, "mean_absolute_difference_as_percent_of_the_mean_size": 20.3, "mean_absolute_difference_in_changes_between_members_as_percent_of_their_mean_size": 5.9}, "rev-vdW-DF2 against r²SCAN+rVV10": {"on_each_member's_sign": {"agree": 2, "disagree": 0}, "on_each_pair's_order": {"agree": 1, "disagree": 0}, "mean_difference": 0.04, "mean_absolute_difference_as_percent_of_the_mean_size": 5.6, "mean_absolute_difference_in_changes_between_members_as_percent_of_their_mean_size": 0.0}, "PBE0-D3(BJ) against r²SCAN+rVV10": {"on_each_member's_sign": {"agree": 2, "disagree": 0}, "on_each_pair's_order": {"agree": 1, "disagree": 0}, "mean_difference": 0.16, "mean_absolute_difference_as_percent_of_the_mean_size": 22.4, "mean_absolute_difference_in_changes_between_members_as_percent_of_their_mean_size": 0.0}}}, {"quantity": "a typical barrier, in eV", "methods_and_checks": ["Plane-wave PAW DFT in VASP 6.6.1, at Γ, in periodic amorphous cells with no surface, which a learned potential quenched or annealed and DFT relaxed. The learned potential PET-MAD searched the bonds, and r²SCAN+rVV10 repeated a few. The other methods are single points at its structures. A molecule H–Y splits across a bond M–X, to give M–Y and X–H. It reacts, with no second one to help it, and energies have no zero-point term. A top is a path's highest saddle, and its barrier counts from the lowest minimum found before it, inside the film. A lowest value is among the few bonds that DFT repeated, and a typical one is a mean over about three near the potential's median. Energies over the free gas include the strain of making room in a cell of fixed volume, which a surface would spare, and which can outweigh the bonds' own energies in a dense film or for a large molecule. At a metal, Y usually ends among several cations, of which M is only one and needn't be the nearest, so a film's different bonds can give much the same products. In a silicate X may have no second Si, so that the reaction there cuts no bridge between two Si. These reactions missed our thin check against measurements: the lowest energies of reaction were about 1.1 eV (530%) too low, the measured ones lay between our lowest and typical ones, and one of three orders was wrong. In small molecules all four functionals put such tops about 0.2 eV (15%) under CCSD(T)'s, so their agreement doesn't bound the error. A typical value is also unsure by about 0.2 eV (11 to 27%), from the choice of bonds. In films with a metal, a harder search moved values by up to 0.4 eV (about half their size), and a large molecule's typical ones by far more."], "members": [{"member": "borophosphosilicate glass with three B and two P to 14 Si", "note": "It's over 3 bonds. M and X stay bonded at 2 of them.", "r²SCAN+rVV10": 1.34, "r²SCAN": 1.36, "rev-vdW-DF2": 1.29, "PBE0-D3(BJ)": 1.4}, {"member": "borosilicate glass with four B to 15 Si", "note": "It's over 3 bonds. M and X stay bonded at 2 of them.", "r²SCAN+rVV10": 1.08, "r²SCAN": 1.09, "rev-vdW-DF2": 1.04, "PBE0-D3(BJ)": 1.13}], "agreement": {"margin": 0.1, "all methods": {"on_each_member's_sign": {"agree": 2, "disagree": 0}, "on_each_pair's_order": {"agree": 1, "disagree": 0}}, "r²SCAN against r²SCAN+rVV10": {"on_each_member's_sign": {"agree": 2, "disagree": 0}, "on_each_pair's_order": {"agree": 1, "disagree": 0}, "mean_difference": 0.015, "mean_absolute_difference_as_percent_of_the_mean_size": 1.2, "mean_absolute_difference_in_changes_between_members_as_percent_of_their_mean_size": 3.8}, "rev-vdW-DF2 against r²SCAN+rVV10": {"on_each_member's_sign": {"agree": 2, "disagree": 0}, "on_each_pair's_order": {"agree": 1, "disagree": 0}, "mean_difference": -0.045, "mean_absolute_difference_as_percent_of_the_mean_size": 3.7, "mean_absolute_difference_in_changes_between_members_as_percent_of_their_mean_size": 3.8}, "PBE0-D3(BJ) against r²SCAN+rVV10": {"on_each_member's_sign": {"agree": 2, "disagree": 0}, "on_each_pair's_order": {"agree": 1, "disagree": 0}, "mean_difference": 0.055, "mean_absolute_difference_as_percent_of_the_mean_size": 4.5, "mean_absolute_difference_in_changes_between_members_as_percent_of_their_mean_size": 3.8}}}, {"quantity": "a typical energy of reaction, in eV", "methods_and_checks": ["Plane-wave PAW DFT in VASP 6.6.1, at Γ, in periodic amorphous cells with no surface, which a learned potential quenched or annealed and DFT relaxed. The learned potential PET-MAD searched the bonds, and r²SCAN+rVV10 repeated a few. The other methods are single points at its structures. A molecule H–Y splits across a bond M–X, to give M–Y and X–H. It reacts, with no second one to help it, and energies have no zero-point term. A top is a path's highest saddle, and its barrier counts from the lowest minimum found before it, inside the film. A lowest value is among the few bonds that DFT repeated, and a typical one is a mean over about three near the potential's median. Energies over the free gas include the strain of making room in a cell of fixed volume, which a surface would spare, and which can outweigh the bonds' own energies in a dense film or for a large molecule. At a metal, Y usually ends among several cations, of which M is only one and needn't be the nearest, so a film's different bonds can give much the same products. In a silicate X may have no second Si, so that the reaction there cuts no bridge between two Si. These reactions missed our thin check against measurements: the lowest energies of reaction were about 1.1 eV (530%) too low, the measured ones lay between our lowest and typical ones, and one of three orders was wrong. In small molecules all four functionals put such tops about 0.2 eV (15%) under CCSD(T)'s, so their agreement doesn't bound the error. A typical value is also unsure by about 0.2 eV (11 to 27%), from the choice of bonds. In films with a metal, a harder search moved values by up to 0.4 eV (about half their size), and a large molecule's typical ones by far more."], "members": [{"member": "borophosphosilicate glass with three B and two P to 14 Si", "note": "It's over 3 bonds. M and X stay bonded at 2 of them.", "r²SCAN+rVV10": -0.36, "r²SCAN": -0.21, "rev-vdW-DF2": -0.24, "PBE0-D3(BJ)": -0.21}, {"member": "borosilicate glass with four B to 15 Si", "note": "It's over 3 bonds. M and X stay bonded at 2 of them.", "r²SCAN+rVV10": -0.34, "r²SCAN": -0.18, "rev-vdW-DF2": -0.25, "PBE0-D3(BJ)": -0.18}], "agreement": {"margin": 0.1, "all methods": {"on_each_member's_sign": {"agree": 2, "disagree": 0}, "on_each_pair's_order": {"agree": 0, "disagree": 0, "too_close_to_tell": 1}}, "r²SCAN against r²SCAN+rVV10": {"on_each_member's_sign": {"agree": 2, "disagree": 0}, "on_each_pair's_order": {"agree": 0, "disagree": 0, "too_close_to_tell": 1}, "mean_difference": 0.155, "mean_absolute_difference_as_percent_of_the_mean_size": 44.3, "mean_absolute_difference_in_changes_between_members_as_percent_of_their_mean_size": null}, "rev-vdW-DF2 against r²SCAN+rVV10": {"on_each_member's_sign": {"agree": 2, "disagree": 0}, "on_each_pair's_order": {"agree": 0, "disagree": 0, "too_close_to_tell": 1}, "mean_difference": 0.105, "mean_absolute_difference_as_percent_of_the_mean_size": 30.0, "mean_absolute_difference_in_changes_between_members_as_percent_of_their_mean_size": null}, "PBE0-D3(BJ) against r²SCAN+rVV10": {"on_each_member's_sign": {"agree": 2, "disagree": 0}, "on_each_pair's_order": {"agree": 0, "disagree": 0, "too_close_to_tell": 1}, "mean_difference": 0.155, "mean_absolute_difference_as_percent_of_the_mean_size": 44.3, "mean_absolute_difference_in_changes_between_members_as_percent_of_their_mean_size": null}}}]}